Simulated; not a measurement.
{"formula": "K3LaEr2Se6", "space_group": "C2/m", "property": "relaxed structure and formation energy", "method": {"name": "r²SCAN+rVV10", "program": "our DFT code"}, "notes": ["A learned potential took the relaxation's first steps, and DFT finished it. No distortion of lower symmetry was looked for, except any that an order of spins or orbitals brings, so the crystal may be unstable against one.", "The hull is built from a list of measured and predicted phases of these elements, in the same method. Most of those were relaxed by a learned potential and then loosely by DFT, which in a few left the potential's cell as it was.", "A label such as K1 counts that element's sites, in the structure's order.", "The formation energy is relative to bcc K, double hcp La, hcp Er (taken without spin, though weak 5d moments would lower that metal by about 20 meV per atom in r²SCAN with 4f frozen) and trigonal Se.", "Our list of phases has no other structure of this formula, so none was compared.", "Er is calculated as trivalent, with its 4f electrons held in the core, so their moment and levels are left out. Its PAW file is pslibrary's, regenerated with an added f projector that was set by agreement with VASP.", "Holding 4f in the core leaves false steps in formation energy from one lanthanide to the next. The energy above the hull mostly cancels these steps. A frozen 4f shell overstates the lanthanides' contraction. In our r²SCAN tests against measured cells, insulators' volumes were typically 2% too large with Pr or Nd and 1 to 2% too small with Dy to Tm, against 0.5% too large with Y, La or Lu.", "The gap in r²SCAN+rVV10 is usually too narrow, but the 4f levels that are left out, above all Pr's and Tb's, can really lie inside a wide gap, and make the real one narrower still."], "values": {"formation_energy_eV_per_atom": -2.057, "energy_above_hull_meV_per_atom": 9, "band_gap_eV": 2.39, "gap_is_direct": false, "least_direct_gap_eV": 2.79, "density_g_per_cm3": 5.05, "volume_Å3_per_atom": 29.2, "magnetic_order_without_4f_moments": "none", "dimensions_of_bonding": 3, "is_polar": false, "nearest_neighbours_Å": {"Er–Se": 2.86, "La–Se": 2.99, "K–Se": 3.21}, "neighbours": {"K1": "6 Se (2 at 3.21 and 4 at 3.32 Å) [KSe₆ octahedron, angles 79 to 101°]", "K2": "6 Se (2 at 3.23, 2 at 3.30 and 2 at 3.33 Å) [KSe₆ octahedron, angles 78 to 102°]", "La": "6 Se (2 at 2.99 and 4 at 3.00 Å) [LaSe₆ octahedron, angles 85 to 95°]", "Er": "6 Se at 2.86 Å [ErSe₆ octahedron, angles 85 to 93°]", "Se1": "2 Er at 2.86 Å, 1 La at 2.99 Å and 3 K (1 at 3.21 and 2 at 3.30 Å)", "Se2": "2 Er at 2.86 Å, 1 La at 3.00 Å and 3 K (1 at 3.23, 1 at 3.32 and 1 at 3.33 Å)"}, "lowest_mixture_of_other_formulas": [{"formula": "KErSe2", "space_group": "R-3m", "share_of_atoms": 0.667, "formation_energy_eV_per_atom": -2.05, "structure_is_by_analogy": true}, {"formula": "KLaSe2", "space_group": "R-3m", "share_of_atoms": 0.333, "formation_energy_eV_per_atom": -2.097, "structure_is_by_analogy": true}], "energy_above_that_mixture_meV_per_atom": 9}, "structure": {"cell": {"a": 7.318, "b": 12.681, "c": 7.937, "beta": 107.96}, "sites": [["K", "2a", 0, 0, 0], ["K", "4g", 0, 0.3363, 0], ["La", "2d", 0, 0.5, 0.5], ["Er", "4h", 0, 0.167, 0.5], ["Se", "4i", 0.2216, 0, 0.7082], ["Se", "8j", 0.2437, 0.3261, 0.709]], "relaxed_in": "r²SCAN+rVV10", "before_relaxation": {"source": "a calculated one from the Alexandria database", "space_group": "C2/m", "cell": {"a": 7.393, "b": 12.806, "c": 8.072, "beta": 107.82}, "sites": [["K", "2a", 0, 0, 0], ["K", "4g", 0, 0.3354, 0], ["La", "2d", 0, 0.5, 0.5], ["Er", "4h", 0, 0.1669, 0.5], ["Se", "4i", 0.2218, 0, 0.7058], ["Se", "8j", 0.2422, 0.3266, 0.706]]}}, "notes_on_the_results": {"notes": ["Through its 6 Se, La shares edges with 6 Er. Through its 6 Se, Er shares edges with 3 La and 3 Er. That count leaves out K.", "No moments survive from a start with parallel spins.", "The band gap is indirect, from Γ to the zone-boundary point k = (0, 1, 0). The least direct gap lies at a point near k = (0, 0.85, 0). Here k is in the reciprocal axes of the conventional cell."], "on_the_method": {"known_error": "On compounds with a large volume per atom in our tests, it missed measured formation enthalpies by 0.06 eV per atom and volumes by 1.7% on average. Its competing phases and elements may have used any of our builds. Put on one zero, their energies agreed within 0.13 meV per atom in nine of ten, but about one magnetic run in fifty ended in another state."}}, "run_times": {"relaxation_and_ground_state": ["The learned potential PET-OMat, first guess at the structure, which DFT may not use (12 atoms): 10 s on 4 vCPUs (AMD EPYC).", "Our DFT code, r²SCAN+rVV10 single point (12 atoms, 30 k-points, spin-polarised): 41 s on 4 vCPUs (Intel Xeon).", "Our DFT code, r²SCAN+rVV10 single point (12 atoms, 108 k-points): 13 s on 16 vCPUs (Intel Xeon).", "Our DFT code, r²SCAN+rVV10 relaxation (12 atoms, 30 k-points, 5 steps): 11 s on 16 vCPUs (Intel Xeon).", "Our DFT code, r²SCAN+rVV10 single point with band energies, 2 runs (12 atoms, 30 k-points): 11 s (bands at 47 k-points) and 16 s (bands at 69 k-points) on 16 vCPUs (Intel Xeon).", "Our DFT code, r²SCAN+rVV10 single point with band energies (12 atoms, 30 k-points, bands at 23 k-points): 28 s on 4 vCPUs (Intel Xeon).", "Together these used 19 vCPU-minutes."]}}